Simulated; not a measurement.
{"formula": "CuScO2", "space_group": "R-3m", "property": "point defect", "of": {"defect": "Zr on Sc's site"}, "method": {"name": "r²SCAN supercell at one k-point, searched from several starting structures in PBEsol, corrected for its size, and set against HSE06's band edges", "program": "VASP 6.6.1, with our DFT code for the band edges and the permittivity, and pydefect 0.10.1 for the correction", "known_error": "Twenty donors' levels were 0.15 eV from measured ones on average, but the seven deeper than 0.1 eV were 0.4 off and the worst 1.4; formation energies were 0.5 eV off for Schottky and Frenkel pairs, nearly all in halides, and a like calculation of neutral oxygen vacancies was 0.8 eV off."}, "notes": ["Charges from +1 to −1 were calculated, in a supercell of 60 atoms whose images lie 9.6 Å apart. There, at one mean-value k-point, away from Γ, VASP relaxed eight defect structures with PBEsol, and then, with r²SCAN, the best at each charge that the defect held. A relaxation stops, often at its first step in the second functional, once it is predicted to gain under 4 meV more in the first or 8 meV in the second, and that gain is counted. One that runs out of steps may have up to 50 meV left. The size correction (after Kumagai and Oba) uses a static permittivity of 8.0 to 14.8 by axis.", "Where Zr has a partly filled d or f shell, its levels are less sure, since r²SCAN misplaces such a shell.", "The remaining notes are on the crystal's structure and ground state.", "r²SCAN binds monovalent Cu in oxides too weakly against divalent Cu and the metal, by about 0.1 eV for each Cu atom in our test against measurement. So it makes Cu₂O unstable against CuO and Cu, though the real one is stable.", "r²SCAN puts Cu's and Ag's filled d levels too high, so such a compound's gap is typically 0.8 to 1.5 eV too narrow, and can close."], "caution": "Some of these results are doubtful; see the notes after them.", "structure": {"cell": {"a": 3.216, "c": 17.031}, "sites": [["Cu", "3a", 0, 0, 0], ["Sc", "3b", 0, 0, 0.5], ["O", "6c", 0, 0, 0.107]], "relaxed_in": "r²SCAN", "starting_structure": "a measured one from the Crystallography Open Database"}, "values": {"host_band_gap_eV": 3.6, "stable_charges": [1, -1], "further_charges_may_be_stable": true, "transition_levels": [{"charges": "+1/-1", "above_valence_band_eV": 2.7, "below_conduction_band_eV": 0.9}], "formation_energy_with_fermi_level_at_valence_band_top_eV": {"+1": -0.33, "0": 2.41, "-1": 5.07}, "formation_energy_with_fermi_level_in_mid_gap_eV": 1.47, "growth_for_these_energies": {"favours_the_defect": "most", "chemical_potentials_from_elements_at_0_K_eV": {"Zr": -8.14, "Sc": -7.33}, "in_equilibrium_with": ["the phases into which the crystal would decompose, in its place", "elemental Cu", "solid ZrO₂ from the Materials Project"]}, "capture_of_a_carrier": {"charge_before": -1, "captures": "hole", "zero_phonon_line_eV": 2.65, "relaxation_energy_eV": 0.59, "mean_phonon_energy_meV": 55, "huang_rhys_factor": 10.7, "classical_barrier_to_nonradiative_capture_eV": 1.78, "emission_peak_if_radiative_eV": 2.06, "emission_width_at_300_K_eV": 0.48}}, "ground_state": {"method": "r²SCAN", "program": "our DFT code", "energy_above_hull_meV_per_atom": 12, "magnetic_order": "none"}, "notes_on_the_results": {"notes": ["Aligned by the mean electrostatic potential, HSE06's valence-band top lies 0.71 eV below r²SCAN's, and its conduction-band bottom 0.38 eV above r²SCAN's, whose gap is 2.51 eV with the supercell's settings. Unless it is said below, a deep level stays put while those edges move, so its depth changes by that edge's shift.", "The level (+1/−1) takes more than one electron at once, but there the charge 0 lies 0.04 eV higher, so near that a negative U isn't shown.", "At a charge of +1, it has 6 O at 2.11 Å, where Sc had 6 O at 2.12 Å. At a charge of −1, it has 6 O at 2.10 to 2.25 Å, where Sc had 6 O at 2.12 Å, and lies 0.4 Å off the site.", "These energies put the crystal 12 meV per atom above its competing phases of other formulas, which is within the functional's error, so it is taken as level with them, which narrows the chemical potentials' range or fixes them.", "At a charge of −1 the defect can capture a hole from the valence-band top, which frees 2.65 eV. The atoms then move, by 2.1 amu^½ Å in mass-weighted distance, and give 0.59 eV to phonons, so the emission peaks at 2.06 eV. Of that relaxation, 0.17 eV is the correction for the cell's size, mostly for the ions' polarisation beyond it. The motion and its forces are only those within the cell. By the forces that set off that motion, the phonons' mean energy is 55 meV, and so the Huang–Rhys factor is 11. That makes the band 0.43 eV wide at half its height in the cold, and 0.48 eV at 300 K. The two states' parabolas cross 1.8 eV up, which is the classical barrier to capture without light. Any error in HSE06's gap passes into these energies. This capture is at the level (0/−1), 2.65 eV above the valence-band top and 0.94 eV below the conduction-band bottom. That isn't among the levels above, since the state at a charge of 0 misses being stable by 0.04 eV where it comes nearest. In that state, with one unpaired electron and 64% of the atoms' spin on three Cu and one Zr, it has 6 O at 2.09 to 2.19 Å, where Sc had 6 O at 2.12 Å, and lies 0.3 Å off the site. Stiff modes rule the phonons' mean energy, so the Huang–Rhys factor is a lower bound. In our tests in GaN, this method's emission peaks were 0.15 to 0.9 eV too low.", "O₂ is taken as no richer than at 1000 K and 1 bar, and all else is at 0 K. With the Fermi level less than 0.33 eV above the valence-band top its energy is below zero, so it would form until it had pushed the Fermi level back.", "Only the nearest neighbours are listed, so longer bonds may be left out. HSE06 often makes so wide a gap too narrow, by a few tenths of an eV or, in the widest, by over 2 eV, so levels may lie further from one edge or both than is given, and one just inside the true gap may be missed. The edges' error also passes into the formation energies of charged states, and of those with a shallow or localised carrier."]}, "run_times": {"this_property": ["Our DFT code, r²SCAN single point (4 atoms, 196 k-points): 3 s on 4 vCPUs (AMD EPYC).", "Our DFT code, HSE06 single point with band energies, 2 runs (4 atoms, 196 k-points): 7 s (bands at 1 k-point) and 23 s (bands at 3 k-points) on 16 vCPUs (AMD EPYC).", "Our DFT code, r²SCAN single point with band energies (4 atoms, 432 k-points, bands at 4 k-points): 3 s on 4 vCPUs (AMD EPYC).", "Our DFT code, r²SCAN DFPT Γ-point phonons, permittivity and Born charges with their ground state (4 atoms, 338 k-points, further k-points of its own for the field's response): 13 s on 4 vCPUs (AMD EPYC).", "pydefect, finite-size charge corrections, 8 runs: 2 to 3 s each on 4 vCPUs (AMD EPYC), summing to 20 s.", "Its runs, timed or not, include those on the perfect crystal, and any on an element, but not those behind its hull of competing phases."]}}